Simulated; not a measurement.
{"formula": "Ra3PoSe2", "space_group": "P-3m1", "property": "Bader charges", "method": {"name": "r²SCAN+rVV10, with Bader's analysis of the density", "program": "our DFT code", "known_error": "In our tests on over 100 crystals, our DFT code's and VASP's mean charges of an element differed by 0.01 e in the median, and by about 0.3 e at most, in perchlorates, where our DFT code's match a calculation with all the electrons."}, "notes": ["A Bader charge is not an oxidation state: in a salt it's usually smaller, and in an alloy it also counts how the atoms share the space.", "Our own script averages the atoms' charges, and gives any maximum of the density on a bond between two like atoms of a non-metal or metalloid to those atoms.", "The values leave out spin–orbit coupling.", "The remaining notes are on the crystal's structure and ground state.", "Nearly all the compounds of Po and Ra from which the hull is built are copies of like elements' compounds, so a missing competing phase is likelier than usual.", "Without spin–orbit coupling, the gap in r²SCAN+rVV10 of a compound of Pb, Bi or Po can be far wider than the real one, as it is in PbTe and Bi₂Te₃.", "With spin–orbit coupling a gap in r²SCAN+rVV10 is usually too narrow, so it needn't be nearer the real one than the gap without."], "structure": {"cell": {"a": 4.929, "c": 12.126}, "sites": [["Ra", "1a", 0, 0, 0], ["Ra", "2d", "1/3", "2/3", 0.3157], ["Po", "1b", 0, 0, 0.5], ["Se", "2d", "1/3", "2/3", 0.842]], "relaxed_in": "r²SCAN+rVV10", "starting_structure": "a guess, made by putting other elements into another crystal's structure, with its cell estimated from like compounds, by learned potentials and a fit to DFT's volumes"}, "values": {"mean_charges_e": {"Ra": 1.45, "Po": -1.39, "Se": -1.48}, "mean_basin_volumes_Å3": {"Ra": 34.2, "Po": 59.4, "Se": 46.6}}, "ground_state": {"method": "r²SCAN+rVV10", "program": "our DFT code", "energy_above_hull_meV_per_atom": 17, "magnetic_order": "none"}, "run_times": {"this_property": ["Our DFT code, r²SCAN+rVV10 single point with Bader charges (6 atoms, 144 k-points): 40 s on 4 vCPUs (Intel Xeon)."]}}